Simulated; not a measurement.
{"formula": "Ba2Sr2BiSbO", "space_group": "I4mm", "property": "refractive index and optical absorption", "method": {"name": "r²SCAN with spin–orbit coupling, by independent particles, with the shift that would give HSE06's gap without the coupling, and without excitons, local fields or phonons", "program": "dft", "known_error": "In our tests it missed 15 measured gaps of compounds of Tl, Pb or Bi by 0.4 eV on average, mostly too low, and eight refractive indices were 4% too high."}, "notes": ["Each transition is smeared by 0.1 eV, which limits how well an onset is placed.", "The remaining notes are on the crystal's structure and ground state.", "The ground state's two gaps alone don't show whether spin–orbit coupling has inverted the bands.", "Without spin–orbit coupling, the gap in r²SCAN+rVV10 of a compound of Pb, Bi or Po can be far wider than the real one, as it is in PbTe and Bi₂Te₃.", "With spin–orbit coupling a gap in r²SCAN+rVV10 is usually too narrow, unless the bands are inverted, so it needn't be nearer the real one than the gap without."], "caution": "Some of these results are doubtful; see the notes after them.", "values": {"refractive_index_at_long_wavelengths": 2.91, "electronic_permittivity": 8.47, "refractive_index_at_589_nm": 3.4, "refractive_index_at_589_nm_by_polarisation": {"across c": 3.35, "along c": 3.52}, "birefringence_at_long_wavelengths": 0.243, "birefringence_at_589_nm": 0.163, "abbe_number": null, "onset_of_direct_absorption_at_1_per_μm_eV": 0.68, "onset_above_band_gap_eV": 0.07, "onset_of_direct_absorption_at_10_per_μm_eV": 2.13, "direct_absorption_at_589_nm_per_μm": 9.4, "efficiency_of_an_ideal_solar_cell_0.5_μm_thick_by_direct_absorption_percent": 17.5}, "structure": {"cell": {"a": 5.078, "c": 18.033}, "sites": [["Ba", "2a", 0, 0, 0], ["Ba", "2a", 0, 0, 0.3345], ["Sr", "4b", 0, 0.5, 0.1631], ["Bi", "2a", 0, 0, 0.798], ["Sb", "2a", 0, 0, 0.5322], ["O", "2a", 0, 0, 0.1591]], "relaxed_in": "r²SCAN+rVV10", "starting_structure": "a calculated one from the Open Quantum Materials Database"}, "ground_state": {"method": "r²SCAN+rVV10", "program": "dft", "energy_above_hull_meV_per_atom": 0, "magnetic_order": "none"}, "notes_on_the_results": {"notes": ["Every transition is moved up by 0.20 eV, which without the coupling would make the least direct gap 1.02 eV, as in HSE06. The coupling narrows r²SCAN's least direct gap by 0.41 eV, to 0.40 eV, which the shift makes 0.60 eV. It narrows r²SCAN's band gap by 0.41 eV, and the same change turns the 1.02 eV in HSE06 into 0.60 eV.", "Some polarisation reaches 1 per μm at 0.64 eV, and at 1.51 eV all of them do, a spread of 0.87 eV. By axis, it is first reached at 0.64 eV across c and 1.51 eV along c.", "Up to 8 eV, the mean ε₂, smoothed, has peaks of 8.2 at 2.5 eV and 8.9 at 4.3 eV.", "Light of 589 nm lies above the direct gap, so the index there is the real part of a complex one, which we haven't tested and which can change fast with the wavelength. The mean index doesn't rise from 656 nm to 486, where it is 3.23 and 3.20, so it has no Abbe number.", "Sunlight (AM1.5G) offers 62.1 mA/cm² above the band gap of 0.60 eV, of which a film 500 nm thick on a mirror, with no reflection at its front, absorbs 57.4. With only the radiative loss of a perfect absorber with that gap, a film's efficiency would be 17.5%.", "Without the coupling, by the same functional and shift, absorption would reach 1 per μm at 1.04 eV, which is 0.02 eV above its band gap of 1.02 eV; the spread between polarisations would be 0.76 eV; at 589 nm the absorption would be 7.4 per μm and the index 3.22; a film's efficiency would be 30.1%.", "The coupling could be strong enough here to have inverted the bands, which this crystal's symmetry wouldn't show. If it has, this isn't an ordinary insulator's spectrum."]}, "run_times": {"this_property": ["r²SCAN single point, 2 runs (7 atoms): 9 s (75 k-points) and 15 s (243 k-points) on 4 vCPUs (AMD EPYC).", "r²SCAN single point with band energies, 2 runs (7 atoms, 100 k-points): 12 s (bands at 3 k-points) and 21 s (bands at 61 k-points) on 4 vCPUs (AMD EPYC).", "HSE06 single point (7 atoms, 64 k-points): 15 s on 16 vCPUs (AMD EPYC).", "r²SCAN+SOC single point with band energies (7 atoms, 64 k-points, with a search for the band edges over many further k-points): 12 s on 16 vCPUs (AMD EPYC).", "r²SCAN+SOC ground state and band symmetries (7 atoms, 6×6×6 k-mesh): 39 s on 16 vCPUs (AMD EPYC).", "r²SCAN+SOC single point with independent-particle optics (7 atoms, 147 k-points, 9,408-point k-mesh for the optics, 122 empty bands): 20 min on 32 vCPUs (AMD EPYC).", "r²SCAN single point with independent-particle optics (7 atoms, 147 k-points, 9,408-point k-mesh for the optics, 61 empty bands): 3.6 min on 16 vCPUs (AMD EPYC).", "r²SCAN single point with independent-particle optics (7 atoms, 147 k-points, 61 empty bands): 1.9 min on 4 vCPUs (AMD EPYC).", "Together these used 12 vCPU-hours."]}}